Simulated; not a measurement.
{"material": "amorphous SiO₂/largely crystalline HfO₂ with an oxide layer of 75% Al and 25% Te", "family": "dipole layers between amorphous silica and largely crystalline hafnia", "design": {"dopant": "Al", "codopant": "Te", "share": 25}, "added_cations_1e14_per_cm2": {"Al": 5.44, "Te": 1.81}, "method": "Learned potentials made this structure. NEP89 quenched the two films, and PET-MAD relaxed them, and then, with every mass set to 25 u, melted the middle of the stack at 5000 K, held it at 3200 K for 4.5 ps, cooled it to 1400 K in 9 ps and then to 100 K, and relaxed it. r²SCAN at 500 eV (PAW, Γ point, dipole correction) then relaxed it for up to 12 steps, towards 0.12 eV/Å. Atoms tagged 0 stayed where the potentials put them, and those tagged 2 moved as one body. The undoped stacks' and crystalline oxides' values were calculated beforehand in the DFT code, with the same PAW files. A threshold shift is the vacuum step of a blank, which is the same stack with a layer of HfO₂, less this stack's.", "check_against_measurements": "This method missed its check: for six elements, differences between mean shifts were 0.32 V off, where 0.25 was allowed and predicting no change gives 0.44. That supports a large change's direction, and not its size. The other quantities are unchecked. Measured with Al alone, in other stacks: +40 mV for each 10¹⁴/cm² (Suarez-Segovia et al., IEEE Electron Device Letters), and +0.12 V for 0.56 nm of its oxide (Zheng et al., IEEE Transactions on Electron Devices, 2022). No measured shift was compared for Te.", "limits": "There is no silicon channel, gate metal or fixed charge, and the layer was put at the interface by hand. The potentials have no explicit long-range electrostatics. PET-MAD's energies favour large dipoles more than r²SCAN's do, so it probably exaggerates differences between layers. The slab's free faces can set its gap. The melt's height is fixed by an assumed volume for each oxide, which the added thickness mostly repeats.", "note": "This is one small glass. Its step scatters from glass to glass by 0.6 to 1.2 V, depending on the layer, so only the mean of many is a prediction. A state's shares are as the DFT code divides it among the atoms, and another division would give other shares.", "zero_of_the_shifts": "The blank only adds HfO₂ to HfO₂, which should shift nothing, yet its vacuum step lies 0.26 ± 0.05 V from that of the stack with no layer, for an unknown cause. So the zero of these shifts is unsure by about that much, and those from the blank were mostly more negative than the measured ones. This layer's mean shift is negative from the blank and positive from the stack with no layer, so the calculation doesn't show which way it moves a threshold.", "threshold_shift_of_all_cells_V": {"mean": -0.056, "standard_error": 0.079, "cells": 127, "mean_from_the_stack_with_no_layer": 0.21}, "r2SCAN": {"vacuum_step_hafnia_less_silica_eV": -3.818, "slab_gap_eV": 2.558, "highest_filled_state_shares": {"O": 0.96, "Si": 0.03, "Hf": 0.0, "Al": 0.01, "Te": 0.0}, "lowest_empty_state_shares": {"O": 0.39, "Si": 0.0, "Hf": 0.53, "Al": 0.0, "Te": 0.07}, "threshold_shift_V": 2.48, "largest_force_left_eV_per_angstrom": 0.119, "dopants": {"Al": {"effective_coordination_number": 4.13, "oxygen_bond_angstrom": 1.785, "share_of_its_oxygens_on_Si": 0.41, "share_of_its_oxygens_on_Hf": 0.41}, "Te": {"effective_coordination_number": 3.14, "oxygen_bond_angstrom": 1.914, "share_of_its_oxygens_on_Si": 0.14, "share_of_its_oxygens_on_Hf": 0.29}}, "Si_O_Si_bridges": 40, "oxygens_on_one_Si": 16, "O_O_bonds": 0}, "structure_from_the_learned_potentials": {"cell_angstrom": [10.5, 10.5, 29.0], "elements": "O Si O O O O Si O O O Si O O O Si O O Si O Si O Si O O O Si O Si Si O Si Si O O O O Si O O O O O Si O O O O O Si Si Si Si O O O O O O O O Si O O Si Si Si O O Si O Si O Hf O O O Hf Hf Hf O O O Hf Hf O O O Hf Hf O O Hf O O O O Hf O O Hf Hf Hf O O O O O O Hf O Hf O O O O O Hf O Hf Hf O Hf O Hf O O O O O O Hf O Hf O O O O O Hf Hf O O O O O O Al O O O O Al O O Al Al Al Te O Al O O Te O O", "tags": "101011110110010110111010100010111101110000100001001010100100000101101100222222211122122112121111122112221122211121212121212121212211221212111211111111111111111111111", "positions_angstrom": [[0.959, 6.36, 16.415], [9.276, 6.598, 8.861], [0.858, 9.651, 9.885], [2.996, 5.014, 5.144], [5.397, 3.547, 11.669], [8.997, 6.056, 12.936], [10.199, 1.932, 11.845], [10.308, 0.316, 12.064], [1.563, 6.036, 6.875], [8.912, 6.217, 10.375], [10.08, 9.688, 10.92], [9.256, 2.443, 7.429], [2.486, 1.594, 8.869], [6.477, 6.188, 13.856], [8.118, 1.306, 7.318], [8.661, 10.165, 10.235], [3.601, 5.502, 12.007], [5.619, 5.34, 8.415], [2.722, 7.808, 10.511], [2.485, 9.348, 10.178], [0.783, 6.035, 11.69], [3.418, 9.474, 7.398], [4.848, 2.256, 16.586], [8.483, 7.932, 8.343], [4.037, 1.613, 12.344], [4.455, 5.193, 5.847], [5.246, 6.572, 5.485], [1.819, 4.564, 6.212], [5.583, 2.049, 12.249], [4.248, 5.209, 7.505], [3.029, 0.496, 12.872], [1.79, 2.868, 9.678], [8.877, 2.187, 10.897], [10.159, 2.587, 13.316], [0.328, 7.123, 8.808], [8.441, 5.538, 15.579], [8.094, 6.378, 14.187], [3.069, 3.79, 10.1], [0.644, 3.569, 8.716], [4.739, 2.2, 7.561], [10.146, 8.079, 6.434], [4.772, 8.794, 6.823], [9.825, 6.646, 11.661], [6.522, 4.073, 7.896], [7.016, 1.912, 6.284], [3.622, 9.763, 9.001], [6.17, 6.789, 7.943], [6.504, 1.144, 11.244], [5.922, 2.996, 6.805], [5.887, 7.631, 6.57], [7.823, 1.078, 10.284], [8.675, 8.676, 6.917], [2.66, 10.183, 11.554], [8.685, 10.321, 6.966], [1.025, 2.398, 11.017], [0.257, 4.085, 6.109], [2.465, 3.141, 6.733], [9.864, 8.275, 11.672], [2.119, 8.528, 7.252], [7.323, 1.287, 8.733], [10.026, 3.853, 7.562], [3.101, 0.407, 6.665], [5.366, 3.873, 5.545], [4.276, 4.509, 10.968], [0.922, 7.451, 7.314], [5.585, 5.667, 15.106], [1.891, 1.033, 13.842], [9.201, 5.213, 7.963], [4.774, 1.724, 18.072], [5.24, 5.34, 9.947], [3.167, 1.871, 7.413], [7.318, 8.254, 6.08], [9.787, 2.475, 22.326], [8.432, 9.479, 23.787], [3.182, 5.975, 23.796], [8.432, 5.975, 23.788], [9.8, 5.974, 22.319], [7.13, 4.222, 23.425], [9.8, 9.476, 22.318], [1.654, 5.959, 19.77], [6.207, 4.229, 15.489], [1.069, 7.939, 18.337], [1.885, 7.725, 23.426], [7.137, 7.726, 23.418], [4.188, 5.901, 20.173], [8.374, 0.739, 21.836], [5.982, 2.477, 23.854], [0.15, 2.449, 18.438], [8.065, 7.702, 19.823], [3.124, 4.218, 21.845], [4.078, 7.808, 18.265], [1.877, 0.727, 23.433], [9.486, 2.475, 20.105], [4.21, 9.52, 20.229], [8.985, 7.159, 18.01], [6.946, 9.549, 19.991], [2.458, 4.964, 16.202], [0.73, 2.475, 23.856], [5.653, 4.223, 22.041], [7.7, 7.873, 16.586], [2.821, 4.27, 19.586], [4.548, 5.976, 22.324], [0.404, 4.223, 22.043], [5.992, 5.98, 23.846], [6.942, 9.652, 16.854], [10.025, 9.332, 16.918], [3.136, 7.727, 21.842], [5.652, 0.729, 22.042], [4.535, 2.477, 22.333], [1.316, 4.159, 17.982], [2.619, 0.659, 19.768], [6.874, 5.961, 20.098], [5.993, 9.474, 23.848], [6.566, 7.721, 18.439], [5.662, 7.727, 22.03], [3.973, 5.638, 15.059], [7.13, 0.728, 23.425], [6.92, 2.647, 20.209], [4.547, 9.477, 22.326], [7.791, 0.946, 19.822], [3.173, 2.478, 23.814], [2.759, 7.749, 19.759], [8.374, 4.216, 21.837], [7.948, 4.259, 19.751], [0.74, 5.979, 23.85], [1.659, 9.441, 20.135], [3.181, 9.478, 23.798], [7.722, 2.411, 16.123], [0.404, 0.73, 22.042], [3.122, 0.739, 21.847], [5.422, 6.025, 18.494], [6.746, 4.517, 18.026], [1.879, 4.222, 23.432], [8.424, 2.477, 23.805], [9.491, 5.93, 20.161], [0.414, 7.726, 22.033], [1.681, 2.543, 19.897], [8.387, 7.728, 21.832], [5.467, 9.456, 18.564], [0.104, 5.896, 18.4], [9.479, 9.351, 20.032], [0.74, 9.473, 23.849], [8.273, 7.915, 14.708], [0.982, 0.604, 18.476], [6.131, 0.961, 18.536], [6.167, 1.952, 13.754], [0.878, 8.165, 16.547], [3.765, 4.888, 17.829], [3.983, 10.007, 13.823], [2.355, 7.644, 13.353], [9.246, 4.173, 17.982], [7.826, 4.211, 16.602], [4.153, 2.548, 19.364], [2.226, 8.886, 15.765], [0.869, 2.247, 14.524], [2.376, 6.706, 11.796], [6.059, 2.496, 15.353], [8.87, 0.7, 16.179], [5.978, 6.661, 16.368], [0.262, 9.506, 18.829], [8.916, 1.067, 18.062], [10.451, 1.835, 16.141], [3.573, 8.328, 14.557], [3.79, 0.378, 18.087], [1.82, 3.523, 15.209]]}, "structure_after_r2SCAN": {"cell_angstrom": [10.5, 10.5, 29.0], "elements": "O Si O O O O Si O O O Si O O O Si O O Si O Si O Si O O O Si O Si Si O Si Si O O O O Si O O O O O Si O O O O O Si Si Si Si O O O O O O O O Si O O Si Si Si O O Si O Si O Hf O O O Hf Hf Hf O O O Hf Hf O O O Hf Hf O O Hf O O O O Hf O O Hf Hf Hf O O O O O O Hf O Hf O O O O O Hf O Hf Hf O Hf O Hf O O O O O O Hf O Hf O O O O O Hf Hf O O O O O O Al O O O O Al O O Al Al Al Te O Al O O Te O O", "tags": "101011110110010110111010100010111101110000100001001010100100000101101100222222211122122112121111122112221122211121212121212121212211221212111211111111111111111111111", "positions_angstrom": [[1.116, 6.378, 16.29], [9.276, 6.598, 8.861], [0.893, 9.631, 9.855], [2.996, 5.014, 5.144], [5.465, 3.508, 11.581], [9.18, 6.0, 12.908], [10.228, 1.896, 11.814], [10.356, 0.285, 12.038], [1.563, 6.036, 6.875], [8.94, 6.213, 10.379], [10.125, 9.659, 10.89], [9.256, 2.443, 7.429], [2.486, 1.594, 8.869], [6.632, 6.205, 13.754], [8.118, 1.306, 7.318], [8.701, 10.128, 10.217], [3.674, 5.454, 12.027], [5.619, 5.34, 8.415], [2.773, 7.786, 10.487], [2.51, 9.321, 10.156], [0.88, 5.984, 11.607], [3.418, 9.474, 7.398], [5.04, 2.281, 16.49], [8.483, 7.932, 8.343], [4.082, 1.619, 12.3], [4.455, 5.193, 5.847], [5.246, 6.572, 5.485], [1.819, 4.564, 6.212], [5.636, 2.018, 12.169], [4.248, 5.209, 7.505], [3.105, 0.477, 12.817], [1.8, 2.875, 9.661], [8.886, 2.139, 10.902], [10.211, 2.537, 13.303], [0.328, 7.123, 8.808], [8.589, 5.596, 15.52], [8.244, 6.393, 14.096], [3.082, 3.791, 10.094], [0.644, 3.569, 8.716], [4.739, 2.2, 7.561], [10.146, 8.079, 6.434], [4.772, 8.794, 6.823], [9.934, 6.618, 11.601], [6.522, 4.073, 7.896], [7.016, 1.912, 6.284], [3.622, 9.763, 9.001], [6.17, 6.789, 7.943], [6.525, 1.056, 11.208], [5.922, 2.996, 6.805], [5.887, 7.631, 6.57], [7.849, 1.029, 10.259], [8.675, 8.676, 6.917], [2.683, 10.153, 11.536], [8.685, 10.321, 6.966], [1.044, 2.395, 11.009], [0.257, 4.085, 6.109], [2.465, 3.141, 6.733], [9.957, 8.246, 11.659], [2.119, 8.528, 7.252], [7.323, 1.287, 8.733], [10.026, 3.853, 7.562], [3.101, 0.407, 6.665], [5.366, 3.873, 5.545], [4.314, 4.48, 10.941], [0.922, 7.451, 7.314], [5.749, 5.666, 14.995], [1.992, 0.989, 13.83], [9.201, 5.213, 7.963], [4.971, 1.742, 17.97], [5.247, 5.363, 9.947], [3.167, 1.871, 7.413], [7.318, 8.254, 6.08], [10.001, 2.484, 22.186], [8.646, 9.487, 23.647], [3.395, 5.983, 23.657], [8.646, 5.983, 23.648], [10.014, 5.982, 22.18], [7.344, 4.231, 23.286], [10.013, 9.484, 22.178], [1.847, 5.976, 19.632], [6.396, 4.238, 15.379], [1.259, 7.955, 18.21], [2.099, 7.733, 23.286], [7.351, 7.734, 23.278], [4.386, 5.908, 20.046], [8.587, 0.747, 21.696], [6.196, 2.485, 23.714], [0.346, 2.46, 18.301], [8.252, 7.705, 19.688], [3.337, 4.226, 21.705], [4.263, 7.817, 18.133], [2.091, 0.735, 23.294], [9.689, 2.487, 19.973], [4.404, 9.526, 20.099], [9.172, 7.179, 17.893], [7.141, 9.552, 19.854], [2.61, 4.981, 16.06], [0.943, 2.484, 23.716], [5.866, 4.231, 21.902], [7.863, 7.876, 16.464], [3.012, 4.286, 19.445], [4.761, 5.984, 22.184], [0.618, 4.231, 21.903], [6.206, 5.989, 23.706], [7.055, 9.636, 16.73], [10.212, 9.356, 16.81], [3.35, 7.736, 21.702], [5.865, 0.738, 21.902], [4.749, 2.485, 22.193], [1.502, 4.172, 17.854], [2.81, 0.668, 19.634], [7.074, 5.96, 19.981], [6.207, 9.482, 23.708], [6.745, 7.716, 18.331], [5.876, 7.735, 21.89], [4.141, 5.612, 14.952], [7.344, 0.736, 23.285], [7.129, 2.652, 20.11], [4.761, 9.485, 22.186], [7.982, 0.945, 19.689], [3.387, 2.486, 23.674], [2.951, 7.768, 19.62], [8.588, 4.224, 21.698], [8.146, 4.261, 19.618], [0.954, 5.987, 23.71], [1.848, 9.455, 20.009], [3.395, 9.486, 23.658], [7.903, 2.414, 16.003], [0.617, 0.738, 21.903], [3.336, 0.747, 21.707], [5.61, 6.018, 18.365], [6.93, 4.508, 17.913], [2.093, 4.231, 23.293], [8.638, 2.485, 23.665], [9.696, 5.933, 20.034], [0.628, 7.734, 21.893], [1.88, 2.556, 19.762], [8.601, 7.736, 21.692], [5.662, 9.459, 18.41], [0.295, 5.914, 18.265], [9.678, 9.366, 19.904], [0.953, 9.481, 23.709], [8.413, 7.938, 14.596], [1.175, 0.615, 18.352], [6.326, 0.974, 18.422], [6.262, 1.941, 13.66], [1.047, 8.182, 16.411], [3.941, 4.899, 17.696], [4.105, 9.986, 13.721], [2.457, 7.607, 13.308], [9.427, 4.177, 17.845], [8.0, 4.222, 16.485], [4.36, 2.563, 19.267], [2.427, 8.878, 15.673], [1.007, 2.259, 14.425], [2.462, 6.656, 11.743], [6.228, 2.511, 15.237], [9.061, 0.744, 16.05], [6.132, 6.655, 16.266], [0.448, 9.52, 18.684], [9.092, 1.071, 17.935], [10.627, 1.864, 16.06], [3.724, 8.309, 14.433], [3.984, 0.4, 17.965], [1.965, 3.546, 15.077]]}, "run_times": ["melt and quench of 2 cells with the learned potential PET-MAD, 64 runs (165 atoms): 1,908 to 4,987 s each on 4 vCPUs (AMD EPYC, Intel Xeon).", "r²SCAN relaxation, 128 runs (165 atoms): 108 to 736 s each on 16 vCPUs (AMD EPYC, Intel Xeon).", "HSE06 single point, 4 runs (165 atoms): 373 to 729 s each on 16 vCPUs (AMD EPYC, Intel Xeon)."]}